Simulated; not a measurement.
{"step": "SiClN(CH3)2* → SiN(CH3)2* + Cl*", "face": "NiSi(111)", "about": "Part of a network of reactions for the thermal atomic layer deposition of NiSi on itself. The slab was cut from the crystal at rev-vdW-DF2's lattice (a = 5.156, b = 3.364, c = 5.600 Å), and is 8.2 Å thick, with its lowest 57% of atoms held and Ni and Si outermost. In rev-vdW-DF2 it had the lowest surface energy, by only 1 to 3%, of 39 endings of 9 low-index faces that aren't polar, each in its smallest cell, at chemical potentials midway between those of the film's equilibria with its two neighbouring solids. In rev-vdW-DF2's tests of this slab with Cl, CO and an adatom, a finer k-mesh than the energies' moved an energy of adsorption by up to 0.01 eV (0.8%), a wider cell (where the site was the same) by 0.009 eV (0.7%), and more held layers by 0.03 eV (2.3%), where the percentages are of those energies' mean size.", "method": "Plane-wave PAW DFT in our DFT code. rev-vdW-DF2 made the structures and vibrations, from starts that learned potentials proposed, and r²SCAN+rVV10, optB88-vdW and RPBE are single points on those structures. optB88-vdW is close kin to rev-vdW-DF2, so their agreement shows little, and RPBE has no dispersion, so it binds large fragments too weakly. A star marks what is adsorbed. Each fragment is alone in its cell on a clean face, where a film that grows is crowded and rough. Energies are electronic, with no zero-point energy unless they say so. The slab is Ni42Si48, with its lowest 51 atoms held, in a cell of 1.16 nm² by 25 Å, with a dipole correction. Its k-mesh is 2×2 shifted for structures and 3×3 shifted for energies, which are extrapolated from a Gaussian smearing of 0.2 eV. Each energy had a search for lower electronic states. rev-vdW-DF2's also tested for a magnet, and the other methods have spin only where it found one. Wavenumbers are with the slab held still, so by the reduced mass the stretch of a bond to one of its atoms is too low, by up to about half where that atom is much the lighter. Reactants and products are each at their lowest found, and apart, from runs that aren't among those timed here. Atoms count as bonded within 1.22 times the sum of their covalent radii plus 0.1 Å, and hollows of different stacking aren't told apart.", "search": "The learned potential PET-MAD began 18 scans and 40 guesses with the bonds half made, and refined the lowest, which it also tried at 24 other places. Another learned potential climbed from 32 copies of the lowest tops. DFT tried 2 of the lowest paths, and a lower one may exist. Moves between sites and conformers are taken to be faster than the step. One calculator jumped between all these structures, which is the likely cause of any warning on its trajectory's energy.", "known_errors": ["Against 15 barriers of small molecules on Ru, Rh, Ir and NiAl, derived from measurements (three are those of functionals that match molecular beams, one of them RPBE), the mean absolute error was 0.41 eV (46% of the mean size) in rev-vdW-DF2, 0.50 (55%) in r²SCAN+rVV10, 0.35 (39%) in optB88-vdW and 0.16 (18%) in RPBE. On average rev-vdW-DF2 put the 7 from the gas 0.56 eV (77%) too low, the 5 splittings on the surface 0.29 eV (31%) too low and the 3 recombinations 0.28 eV (22%) too high. In rev-vdW-DF2, 29 differences between them of over 0.2 eV (0.87 on average) were 58% off, and 86% had the right sign. So rev-vdW-DF2 missed our pass mark (0.2 eV and 25%, with differences under 50% off and 85% right in sign). RPBE met it. Trends between faces are barely tested. No measured case had a halogen, a precursor or a large ligand, or was on Mo or a silicide.", "A random 162 steps were searched again on PET-MAD alone, about three times as hard and from another seed. In rev-vdW-DF2 its top was over 0.1 eV lower (about 14% of a typical barrier) in 24, and that much higher in 11. Only 10 of the lower ones were converged saddles that lead to the products, and those were at most 0.5 eV lower.", "As a test of the program alone, VASP made r²SCAN+rVV10 single points on the same structures for 1099 steps of smaller fragments without spin. Its barriers differed from our DFT code's by a mean 0.004 eV (0.6% of their mean size), and by at most 0.03."], "outcome": "The top is a saddle that was converged on DFT's forces, with a negative curvature along its mode. DFT relaxations from its two sides gave the structures before and after it. Those could stop at 0.05 eV/Å, so either may be a shelf and no true minimum.", "top_above_the_reactants_eV": {"rev-vdW-DF2": 0.63, "r²SCAN+rVV10": 0.63, "optB88-vdW": 0.71, "RPBE": 0.68, "range": "0.08 eV, 12% of their mean size (0.08 eV without RPBE)"}, "reaction_energy_eV": {"rev-vdW-DF2": -0.33, "r²SCAN+rVV10": -0.46, "optB88-vdW": -0.23, "RPBE": -0.43, "range": "0.23 eV, 63% of their mean size (0.23 eV without RPBE)", "signs": "agree"}, "rates": {"about": "By transition-state theory, at kT/h over the highest in free energy of the top and the two sides, with no tunnelling, diffusion or count of equivalent paths. Where two fragments meet, a constant is per site, and is to be multiplied by both coverages. The adsorbate's atoms vibrate harmonically on a rigid slab, with imaginary modes and those under 50 cm⁻¹ raised to that, which understates the entropy of what is loosely bound.", "°C": [200, 300, 400], "forward": {"rev-vdW-DF2_zero_point_change_to_the_top_eV": -0.02, "rev-vdW-DF2_prefactor_over_the_top_at_300_°C_per_s": "5.6e+12", "log10_rate_constant_per_s": {"rev-vdW-DF2": [6.2, 7.4, 8.2], "r²SCAN+rVV10": [6.2, 7.4, 8.2], "optB88-vdW": [5.3, 6.6, 7.6], "RPBE": [5.7, 7.0, 7.8], "range": [0.9, 0.8, 0.6], "range_without_RPBE": [0.9, 0.8, 0.6]}}, "backward": {"rev-vdW-DF2_zero_point_change_to_the_top_eV": -0.01, "rev-vdW-DF2_prefactor_over_the_top_at_300_°C_per_s": "3.6e+12", "log10_rate_constant_per_s": {"rev-vdW-DF2": [2.4, 4.2, 5.5], "r²SCAN+rVV10": [1.0, 3.1, 4.5], "optB88-vdW": [2.6, 4.3, 5.6], "RPBE": [0.8, 2.9, 4.3], "range": [1.8, 1.4, 1.3], "range_without_RPBE": [1.6, 1.2, 1.1]}}}, "in_rev-vdW-DF2": {"apart": {"SiClN(CH3)2*": "N to 1 Si; Si to 1 Ni and 2 Si", "SiN(CH3)2*": "N to 1 Si; Si to 3 Ni and 3 Si", "Cl*": "Cl to 1 Si"}, "along_the_path": {"before": {"eV_against_the_top_on_the_structures_mesh": -0.58, "parting_Si10–Cl11_Å": 2.12, "bonded": "N to 1 Si; Si to 1 Ni and 3 Si"}, "top": {"eV_against_the_top_on_the_structures_mesh": 0.0, "parting_Si10–Cl11_Å": 2.94, "bonded": "N to 1 Si; Si to 3 Ni and 3 Si; Cl to 1 Ni"}, "after": {"eV_against_the_top_on_the_structures_mesh": -0.93, "parting_Si10–Cl11_Å": 4.74, "bonded": "N to 1 Si; Si to 3 Ni and 3 Si; Cl to 1 Si"}}, "at_the_top": {"bonds_to_the_slab_Å": {"N5–Si(s)": [1.99], "Si10–Si(s)": [2.29, 2.36, 2.56], "Si10–Ni(s)": [2.39, 2.43, 2.65], "Cl11–Ni(s)": [2.4]}, "own_bonds_Å": {"C1–N5": 1.49, "N5–C6": 1.49, "N5–Si10": 1.89}, "bader_charge_e": -0.79, "bader_charges_e": {"C1": 0.28, "N5": -1.5, "C6": 0.27, "Si10": 0.55, "Cl11": -0.59}, "work_function_eV": {"clean": 4.92, "with_it": 4.43}, "d_band_centre_of_the_bonded_atoms_when_clean_eV": -2.14, "largest_move_of_a_slab_atom_Å": 0.43, "wavenumbers_cm-1": "85i 64 119 130 159 176 183 202 213 271 285 375 404 438 538 877 994 1073 1092 1137 1195 1380 1407 1411 1422 1433 1440 2929 2938 3002 3013 3021 3030", "structure_Å": "C1 0.00 0.00 2.45; H2 -0.80 0.17 3.19; H3 0.97 -0.16 2.96; H4 0.08 0.89 1.81; N5 -0.34 -1.20 1.65; C6 -0.62 -2.32 2.60; H7 0.26 -2.45 3.25; H8 -0.81 -3.25 2.06; H9 -1.50 -2.06 3.21; Si10 -1.62 -0.96 0.28; Cl11 -3.73 -0.18 2.18; Si(s) 0.84 -1.65 0.11; Ni(s) -0.61 -2.55 -1.58; Ni(s) -0.16 0.01 -1.35; Si(s) -2.15 1.11 -0.73; Si(s) -2.61 -2.96 -0.22; Ni(s) -3.99 -0.65 -0.15"}}, "notes_on_the_results": {"doubts": ["SiClN(CH3)2* moves an atom of the slab by 0.79 Å, so it doesn't simply lie on the face as that was cut."]}, "run_times": ["a search for a fragment's poses with the learned potential PET-MAD (101 atoms): 995 s on 16 vCPUs (AMD EPYC).", "a search for a step's saddles with the learned potential PET-MAD (101 atoms): 875 s on 16 vCPUs (AMD EPYC).", "rev-vdW-DF2 search for a saddle and its ends in our DFT code, with the learned potential PET-MAD choosing the steps (101 atoms): 904 s on 16 vCPUs (AMD EPYC).", "rev-vdW-DF2 relaxation of a slab in our DFT code (90 atoms): 40 s on 16 vCPUs (AMD EPYC).", "rev-vdW-DF2 single point on a slab in our DFT code, with a search for lower electronic states, 3 runs (90 to 101 atoms): 27 to 368 s each on 16 vCPUs (AMD EPYC).", "r²SCAN+rVV10 single point on a slab in our DFT code, with a search for lower electronic states, 2 runs (90 to 101 atoms): 126 to 205 s each on 16 vCPUs (AMD EPYC).", "optB88-vdW single point on a slab in our DFT code, with a search for lower electronic states, 2 runs (90 to 101 atoms): 44 to 71 s each on 16 vCPUs (AMD EPYC).", "RPBE single point on a slab in our DFT code, with a search for lower electronic states, 2 runs (90 to 101 atoms): 29 to 63 s each on 16 vCPUs (AMD EPYC).", "searches for saddles and their ends with a learned potential, and not DFT (101 atoms): 20 s on one shared H100.", "rev-vdW-DF2 force constants of an adsorbate by finite differences in our DFT code, 2 runs (101 atoms): 535 to 829 s each on 16 vCPUs (AMD EPYC)."]}